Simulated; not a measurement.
{"formula": "Si2Se", "space_group": "Cmcm", "property": "point defect", "of": {"defect": "interstitial H"}, "method": {"name": "HSE06 supercell at one k-point, with the atoms held where r²SCAN+rVV10 left them after a search in PBEsol, and corrected for its size", "program": "VASP 6.6.1, with our DFT code for the band gap and the permittivities, and pydefect 0.10.1 for the correction", "known_error": "Hydrogen's levels were 0.09 eV from measured ones on average in eight semiconductors; those tests had no host whose gap r²SCAN closes."}, "notes": ["Only its likeliest places were calculated, so a lower one may have been missed. Only the nearest neighbours are listed, so longer bonds may be left out."], "caution": "Some of these results are doubtful; see the notes after them.", "structure": {"cell": {"a": 3.909, "b": 19.45, "c": 3.606}, "sites": [["Si", "4c", 0, 0.0371, 0.25], ["Si", "4c", 0, 0.6048, 0.25], ["Se", "4c", 0, 0.3201, 0.25]], "relaxed_in": "r²SCAN+rVV10", "starting_structure": "a calculated one from the Alexandria database"}, "values": {"host_band_gap_eV": 0.5, "stable_charges": [1, -1], "further_charges_may_be_stable": true, "transition_levels": [{"charges": "+1/-1", "above_valence_band_eV": 0.39, "below_conduction_band_eV": 0.12}]}, "ground_state": {"method": "r²SCAN+rVV10", "program": "our DFT code", "energy_above_hull_meV_per_atom": 53, "magnetic_order": "none"}, "notes_on_the_results": {"notes": ["Charges from +1 to −1 were calculated, in a supercell of 54 atoms whose images lie 10.8 Å apart. There, at one mean-value k-point, away from Γ, VASP relaxed 13 defect structures with PBEsol, and then, with r²SCAN+rVV10, the best at each charge that the defect held. A relaxation stops, often at its first step in the second functional, once it is predicted to gain under 4 meV more in the first or 8 meV in the second, and that gain is counted. One that runs out of steps may have up to 50 meV left. The size correction (after Kumagai and Oba) uses a static permittivity of 7.0 to 10.6 by axis, from our DFT code's perturbation theory with r²SCAN. That functional gives this crystal a direct gap of only 0.07 eV, so the permittivity is a rough one, from a coarse k-mesh that avoids the points of high symmetry.", "VASP then ran HSE06 on two of the defect's structures and on the perfect cell, with the atoms held. Those are the states that were stable in r²SCAN or might become so, and the hybrid hasn't tested any other charge. The valence-band top is the perfect cell's highest level, moved by r²SCAN's step from its k-point to the true top, and the gap of 0.5 eV is HSE06's by our DFT code.", "As the Fermi level rises through the gap, the defect's charge goes from +1 to −1. (+1/−1) lies 0.39 eV above the valence-band top and 0.12 eV below the conduction-band bottom. It takes more than one electron at once, but there the charge 0 lies 0.06 eV higher by a hydrogen-like estimate, so near that a negative U isn't shown.", "Counting from the valence-band top, the study from r²SCAN+rVV10's energies, in the same gap, has (+1/−1) at 0.33 eV.", "At a charge of +1, it has 2 Se at 1.66 to 1.99 Å. At a charge of −1, it has 2 Si at 1.77 to 1.83 Å.", "In r²SCAN+rVV10 the crystal's bands meet or nearly do, so its step to the valence-band top is rough.", "The remaining notes are on the crystal's structure and ground state.", "The ground state's bands, in r²SCAN+rVV10, touch or overlap only slightly, and that functional can close a real gap."]}, "run_times": {"this_property": ["Our DFT code, r²SCAN single point, 2 runs (6 atoms): 5 s (80 k-points) and 9 s (640 k-points) on 4 vCPUs (AMD EPYC).", "Our DFT code, r²SCAN single point with band energies (6 atoms, 320 k-points, bands at 288 k-points): 5 s on 16 vCPUs (AMD EPYC).", "Our DFT code, r²SCAN single point with band energies (6 atoms, 320 k-points, bands at 4 k-points): 6 s on 4 vCPUs (AMD EPYC).", "Our DFT code, HSE06 single point with band energies, 2 runs (6 atoms, 100 k-points): 16 s (bands at 1 k-point) and 37 s (bands at 4 k-points) on 16 vCPUs (AMD EPYC).", "Our DFT code, r²SCAN single point with band energies (6 atoms, 160 k-points, bands at 4 k-points): 11 s on 4 vCPUs (Intel Xeon Platinum 8124M).", "Our DFT code, r²SCAN DFPT permittivity and Born charges with their ground state (6 atoms, 60 k-points): 2.5 min on 4 vCPUs (Intel Xeon 6975P-C).", "Our DFT code, r²SCAN DFPT Γ-point phonons with their ground state (6 atoms, 60 k-points): 5.3 min on 4 vCPUs (Intel Xeon Platinum 8488C).", "pydefect, finite-size charge corrections, 15 runs: 2 to 4 s each on 4 vCPUs, summing to 51 s.", "Its runs, timed or not, include those on the perfect crystal, and the semilocal search for the defect's structures."]}}